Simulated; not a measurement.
{"formula": "ScZr2N3", "space_group": "P-3m1", "property": "Bader charges", "method": {"name": "r²SCAN, with Bader's analysis of the density", "program": "our DFT code", "known_error": "In our tests on over 100 crystals, our DFT code's and VASP's mean charges of an element differed by 0.01 e in the median, and by about 0.3 e at most, in perchlorates, where our DFT code's match a calculation with all the electrons."}, "notes": ["A Bader charge is not an oxidation state: in a salt it's usually smaller, and in an alloy it also counts how the atoms share the space.", "Our own script averages the atoms' charges, and gives any maximum of the density on a bond between two like atoms of a non-metal or metalloid to those atoms.", "Electrons between the atoms, as in an electride, count as an atom's unless the density has a maximum there."], "structure": {"cell": {"a": 3.22, "c": 7.901}, "sites": [["Sc", "1a", 0, 0, 0], ["Zr", "2d", "1/3", "2/3", 0.3326], ["N", "1b", 0, 0, 0.5], ["N", "2d", "1/3", "2/3", 0.8352]], "relaxed_in": "r²SCAN", "starting_structure": "a calculated one from the Open Quantum Materials Database"}, "values": {"mean_charges_e": {"Sc": 1.81, "Zr": 2.02, "N": -1.95}, "mean_basin_volumes_Å3": {"Sc": 8.9, "Zr": 11.3, "N": 13.1}}, "ground_state": {"method": "r²SCAN", "program": "our DFT code", "energy_above_hull_meV_per_atom": 12, "magnetic_order": "none"}, "notes_on_the_results": {"notes": ["The remaining notes are on the crystal's structure and ground state.", "Another structure of this formula, one from Alexandria in space group Immm, lies 10 meV per atom below the crystal."]}, "run_times": {"this_property": ["Our DFT code, r²SCAN single point with Bader charges (6 atoms, 1,125 k-points): 10 s on 4 vCPUs (AMD EPYC)."]}}